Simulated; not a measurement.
{"formula": "Ba(BF4)F", "space_group": "Amm2", "property": "spin–orbit splittings at the band edges", "method": {"name": "r²SCAN with spin–orbit coupling", "program": "dft", "known_error": "In our tests on 11 semiconductors with no atom heavier than tellurium, r²SCAN's split-off energies were typically 5% under the measured ones (in Carrier and Wei, arXiv:cond-mat/0403409), while its gaps are usually too narrow, and its spin splittings have had only one test against measurement (Sakano et al., arXiv:1205.3005)."}, "notes": ["The bands, and so the gap, were made self-consistent with spin–orbit coupling, with no atom moved.", "Coordinates of k are in the reciprocal axes of the conventional cell.", "The remaining notes are on the crystal's structure and ground state.", "The gap of a halide in r²SCAN is typically 25 to 35% too narrow, by our tests."], "structure": {"cell": {"a": 5.236, "b": 4.814, "c": 7.627}, "sites": [["Ba", "2a", 0, 0, 0], ["B", "2b", 0.5, 0, 0.4177], ["F", "2a", 0, 0, 0.6592], ["F", "4c", 0.2771, 0, 0.3148], ["F", "4e", 0.5, 0.2386, 0.5203]], "relaxed_in": "r²SCAN", "starting_structure": "a calculated one from the Alexandria database"}, "values": {"r²SCAN_gap_without_the_coupling_eV": 8.03, "r²SCAN_gap_with_the_coupling_eV": 8.0, "valence_top_at": "near k = (0.42, 0.29, 1)", "conduction_bottom_at": "Γ", "valence_spin_splitting_meV": 71, "conduction_spin_splitting_meV": 0, "conduction_spin_splitting_coefficient_α_eV_Å": "under 0.05"}, "ground_state": {"method": "r²SCAN", "program": "dft", "energy_above_hull_meV_per_atom": 18, "magnetic_order": "none"}, "notes_on_the_results": {"notes": ["Without the coupling, neither edge is a threefold level that lies clear of the other bands, so no split-off energy is given.", "Spins at the valence edge: the band's two branches lie 71 meV apart, with their spins along [1 0 0]. The edge is a valley away from the k-points at which time reversal makes them meet, so it has no linear coefficient.", "Spins at the conduction edge: the band's two branches lie within 1 meV of each other. Near Γ they have no splitting that is linear in k, or one with a coefficient under 0.05 eV Å. The fit gives about 0.025, which is too small to be resolved here.", "The remaining notes are on the crystal's structure and ground state.", "The crystal lies 18 meV per atom above another structure of this formula, one from our own calculations in space group Pmn2_1."]}, "run_times": {"this_property": ["r²SCAN+SOC single point with band energies (7 atoms, 90 k-points, with a search for the band edges over many further k-points): 18 s on 16 vCPUs (AMD EPYC)."]}}